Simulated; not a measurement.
{"formula": "LuCr2Si2", "space_group": "I4/mmm", "property": "Bader charges", "method": {"name": "r²SCAN, with Bader's analysis of the density", "program": "our DFT code", "known_error": "In our tests on over 100 crystals, our DFT code's and VASP's mean charges of an element differed by 0.01 e in the median, and by about 0.3 e at most, in perchlorates, where our DFT code's match a calculation with all the electrons."}, "notes": ["A Bader charge is not an oxidation state: in a salt it's usually smaller, and in an alloy it also counts how the atoms share the space.", "Our own script averages the atoms' charges, and gives any maximum of the density on a bond between two like atoms of a non-metal or metalloid to those atoms.", "Electrons between the atoms, as in an electride, count as an atom's unless the density has a maximum there.", "The remaining notes are on the crystal's structure and ground state.", "r²SCAN can give a metal moments that are too large, or that the real one lacks, and can choose the wrong order.", "r²SCAN's large moments on Cr made several metals' volumes over 5% too large in our tests."], "structure": {"cell": {"a": 3.907, "c": 10.648}, "sites": [["Lu", "2a", 0, 0, 0], ["Cr", "4d", 0, 0.5, 0.25], ["Si", "4e", 0, 0, 0.3899]], "relaxed_in": "r²SCAN", "starting_structure": "a calculated one from the Materials Project"}, "values": {"mean_charges_e": {"Lu": 1.64, "Cr": 0.43, "Si": -1.25}, "mean_basin_volumes_Å3": {"Lu": 14.7, "Cr": 13.0, "Si": 20.3}}, "ground_state": {"method": "r²SCAN", "program": "our DFT code", "energy_above_hull_meV_per_atom": 0, "magnetic_order": "antiferromagnetic"}, "run_times": {"this_property": ["Our DFT code, r²SCAN single point with Bader charges (5 atoms, 1,125 k-points, spin-polarised): 70 s on 4 vCPUs (AMD EPYC)."]}}